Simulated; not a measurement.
{"formula": "V2Pd9Ga", "space_group": "P4/mmm", "property": "plasma frequency and Fermi velocity", "method": {"name": "r²SCAN", "program": "The DFT code and BoltzTraP2 26.3.1", "known_error": "In our tests on 28 metals, its plasma frequencies missed the measured ones by 13% in the median and were mostly too high, most of all in the magnets Fe and FeSn, at 1.7 and 2.6 times the measured."}, "notes": ["BoltzTraP2 interpolated the bands from 1014 irreducible k-points. The sums over the Fermi surface are at 300 K, without spin–orbit coupling. The plasma frequency is Drude's, unscreened. All electrons are taken to have one mean free path λ, which isn't calculated. Correlations that make electrons heavier are left out.", "These are the figures of the magnetic order that is given, and can change much with that order.", "The remaining notes are on the crystal's structure and ground state.", "r²SCAN can give a metal moments that are too large, or that the real one lacks, and can choose the wrong order."], "structure": {"cell": {"a": 3.864, "c": 11.707}, "sites": [["V", "2g", 0, 0, 0.3291], ["Pd", "1c", 0.5, 0.5, 0], ["Pd", "2e", 0, 0.5, 0.5], ["Pd", "2h", 0.5, 0.5, 0.3344], ["Pd", "4i", 0, 0.5, 0.1694], ["Ga", "1a", 0, 0, 0]], "relaxed_in": "r²SCAN", "starting_structure": "a calculated one from the Alexandria database"}, "values": {"plasma_frequency_eV": 3.22, "rms_fermi_velocity_1e5_m_per_s": 3.12, "resistivity_times_mean_free_path_1e-16_ohm_m2": 16.6, "lowest_plasma_frequency_eV": 1.69, "highest_plasma_frequency_eV": 3.76, "resistivity_times_mean_free_path_along_best_axis_1e-16_ohm_m2": 12.5, "resistivity_times_mean_free_path_along_worst_axis_1e-16_ohm_m2": 47.2}, "ground_state": {"method": "r²SCAN", "program": "dft", "energy_above_hull_meV_per_atom": 3, "magnetic_order": "antiferromagnetic"}, "notes_on_the_results": {"notes": ["The plasma frequency is 3.76 eV in the ab plane and 1.69 along c, with a root mean square of 3.22. On their own k-mesh, these sums have 0.59 states per eV and atom at the Fermi level.", "The resistivity times λ is 12.5 × 10⁻¹⁶ Ω m² in the ab plane and 47.2 along c, with a harmonic mean of 16.6."]}, "run_times": {"this_property": ["r²SCAN single point with band energies, 18 runs (24 atoms, 294 k-points, spin-polarised): from 61 s (bands at 32 k-points) to 2.5 min (bands at 200 k-points) on 16 vCPUs (AMD EPYC), summing to 36 min.", "BoltzTraP2, band interpolation and Boltzmann transport, 5 runs (24 atoms, 32 bands): from 4 s (32 irreducible k-points) to 15 s (1,014 irreducible k-points) on 4 vCPUs (Intel Xeon), summing to 36 s.", "Together these used 9.6 vCPU-hours."]}}